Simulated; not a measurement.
{"formula": "La8Ge5S", "space_group": "I-4", "property": "electric field gradients and quadrupole couplings", "method": {"name": "r²SCAN", "program": "dft", "known_error": "In our tests on 74 crystals, none a known magnet or with a U, 83 quadrupole couplings lay typically 10% from the measured ones, but small ones can be far off, and in four salts with nearly degenerate d orbitals Fe's Mössbauer splittings were mostly 1.6 to 3 times too large."}, "notes": ["The gradients are for atoms at rest. Vzz is the tensor's principal value of largest size. A coupling is the size of eQVzz/h, for the isotope's tabulated quadrupole moment Q (Stone, IAEA, INDC(NDS)-0833, 2021). A site's number counts its element's sites in the structure's order.", "The gradients are those of the magnetic state, whose order, uneven filling of the orbitals or slight distortion can give a site a gradient or an asymmetry that the structure's symmetry forbids. Where it makes a site's atoms differ, the largest is given. An NQR line leaves out the hyperfine field of that order, which would split it."], "caution": "Some of these results are doubtful; see the notes after them.", "values": {"sites": {"La1": {"Vzz_1e21_V_per_m2": 8.51, "asymmetry": 0.7, "Vzz_axis": "at 20° to its shortest bond (to Ge)", "isotope": "139La", "quadrupole_coupling_size_MHz": 42.4, "highest_NQR_line_MHz": 8.62}, "La2": {"Vzz_1e21_V_per_m2": -7.2, "asymmetry": 0.66, "Vzz_axis": "at 67° to its shortest bond (to S)", "isotope": "139La", "quadrupole_coupling_size_MHz": 35.9, "highest_NQR_line_MHz": 7.34}, "Ge1": {"Vzz_1e21_V_per_m2": 5.15, "asymmetry": 0.0, "isotope": "73Ge", "quadrupole_coupling_size_MHz": 24.4, "highest_NQR_line_MHz": 4.07}, "Ge2": {"Vzz_1e21_V_per_m2": 3.43, "asymmetry": 0.27, "isotope": "73Ge", "quadrupole_coupling_size_MHz": 16.2, "highest_NQR_line_MHz": 2.69}, "S": {"Vzz_1e21_V_per_m2": 2.59, "asymmetry": 0.0, "isotope": "33S", "quadrupole_coupling_size_MHz": 4.35, "highest_NQR_line_MHz": 2.17}}}, "structure": {"cell": {"a": 9.286, "c": 9.349}, "sites": [["La", "8g", 0.068, 0.3152, 0.9379], ["La", "8g", 0.0692, 0.1873, 0.3072], ["Ge", "2a", 0, 0, 0], ["Ge", "8g", 0.1251, 0.2477, 0.6242], ["S", "2c", 0, 0.5, 0.25]], "relaxed_in": "r²SCAN", "starting_structure": "a calculated one from the Alexandria database"}, "ground_state": {"method": "r²SCAN", "program": "dft", "energy_above_hull_meV_per_atom": 39, "magnetic_order": "ferromagnetic", "kind_of_order_is_decided_in_this_method": false}, "notes_on_the_results": {"notes": ["At Ge1, Ge2 and S, a coarser mesh of k-points may change the gradient by up to a quarter, or by 0.04 × 10²¹ V/m² where it is small.", "The remaining notes are on the crystal's structure and ground state.", "The magnetic order is undecided, since the lowest states are too close to rank with confidence. DFT often gives a metal weak moments that the real one lacks, so this one's may not be real."]}, "run_times": {"this_property": ["r²SCAN single point with electric field gradients, 2 runs (14 atoms, spin-polarised): 87 s (6×6×6 k-mesh) and 2.4 min (500 k-points) on 16 vCPUs (AMD EPYC)."]}}